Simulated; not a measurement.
{"formula": "La8Co3Ru", "space_group": "Cm", "property": "electric field gradients and quadrupole couplings", "method": {"name": "r²SCAN", "program": "our DFT code", "known_error": "In our tests on 74 crystals, 83 quadrupole couplings of various elements lay typically 10% from the measured ones, and within 25% four times in five, though small ones can be far off."}, "notes": ["The gradients are for atoms at rest. Vzz is the tensor's principal value of largest size. A coupling is the size of eQVzz/h, for the isotope's tabulated quadrupole moment Q (Stone, IAEA, INDC(NDS)-0833, 2021). A site's number counts its element's sites in the structure's order.", "The remaining notes are on the crystal's structure and ground state.", "r²SCAN puts the magnetic metals Cr, Fe and Co too low in energy beside many of their compounds, so one that has been made can seem unstable, most of all where that element is among its competing phases."], "caution": "Some of these results are doubtful; see the notes after them.", "structure": {"cell": {"a": 16.787, "b": 5.504, "c": 9.004, "beta": 108.14}, "sites": [["La", "2a", 0, 0, 0], ["La", "2a", 0.1021, 0, 0.6681], ["La", "2a", 0.204, 0, 0.3554], ["La", "2a", 0.3084, 0, 0.0256], ["La", "2a", 0.4244, 0, 0.6754], ["La", "2a", 0.5336, 0, 0.3197], ["La", "2a", 0.7692, 0, 0.7073], ["La", "2a", 0.879, 0, 0.3348], ["Co", "2a", 0.0519, 0, 0.3133], ["Co", "2a", 0.2539, 0, 0.7133], ["Co", "2a", 0.3567, 0, 0.303], ["Ru", "2a", 0.9485, 0, 0.7113]], "relaxed_in": "r²SCAN", "starting_structure": "a calculated one from the Alexandria database"}, "values": {"sites": {"La1": {"Vzz_1e21_V_per_m2": 21.0, "asymmetry": 0.03, "isotope": "139La", "quadrupole_coupling_size_MHz": 105, "highest_NQR_line_MHz": 22.4}, "La2": {"Vzz_1e21_V_per_m2": 19.1, "asymmetry": 0.36, "isotope": "139La", "quadrupole_coupling_size_MHz": 95.2, "highest_NQR_line_MHz": 20.1}, "La3": {"Vzz_1e21_V_per_m2": 14.2, "asymmetry": 0.45, "isotope": "139La", "quadrupole_coupling_size_MHz": 70.6, "highest_NQR_line_MHz": 14.8}, "La4": {"Vzz_1e21_V_per_m2": 20.5, "asymmetry": 0.01, "isotope": "139La", "quadrupole_coupling_size_MHz": 102, "highest_NQR_line_MHz": 21.8}, "La5": {"Vzz_1e21_V_per_m2": 9.86, "asymmetry": 0.42, "isotope": "139La", "quadrupole_coupling_size_MHz": 49.1, "highest_NQR_line_MHz": 10.3}, "La6": {"Vzz_1e21_V_per_m2": -3.07, "asymmetry": 0.49, "isotope": "139La", "quadrupole_coupling_size_MHz": 15.3, "highest_NQR_line_MHz": 3.19}, "La7": {"Vzz_1e21_V_per_m2": -3.13, "asymmetry": 0.7, "isotope": "139La", "quadrupole_coupling_size_MHz": 15.6, "highest_NQR_line_MHz": 3.17}, "La8": {"Vzz_1e21_V_per_m2": 6.1, "asymmetry": 0.84, "isotope": "139La", "quadrupole_coupling_size_MHz": 30.4, "highest_NQR_line_MHz": 6.02}, "Co1": {"Vzz_1e21_V_per_m2": -4.21, "asymmetry": 0.52, "Vzz_axis": "towards a neighbouring La", "isotope": "59Co", "quadrupole_coupling_size_MHz": 42.8, "highest_NQR_line_MHz": 8.91}, "Co2": {"Vzz_1e21_V_per_m2": -3.55, "asymmetry": 0.44, "Vzz_axis": "along c", "isotope": "59Co", "quadrupole_coupling_size_MHz": 36.0, "highest_NQR_line_MHz": 7.57}, "Co3": {"Vzz_1e21_V_per_m2": 3.21, "asymmetry": 0.66, "Vzz_axis": "towards a neighbouring La", "isotope": "59Co", "quadrupole_coupling_size_MHz": 32.6, "highest_NQR_line_MHz": 6.66}, "Ru": {"Vzz_1e21_V_per_m2": -2.07, "asymmetry": 0.15, "isotope": "101Ru", "quadrupole_coupling_size_MHz": 23.0, "highest_NQR_line_MHz": 6.87}}}, "ground_state": {"method": "r²SCAN", "program": "our DFT code", "energy_above_hull_meV_per_atom": 145, "magnetic_order": "none"}, "repeats": [{"of": "a calculation of field gradients", "report": ["Electric field gradients at Co, by VASP in r²SCAN, for the crystal at rest. Vzz is the tensor's principal value of largest size, in 10²¹ V/m², and η its asymmetry. C_Q is the size of eQVzz/h, for ⁵⁹Co, which has spin 7/2 and Q = +420 mb. Every atom is held where it was in our DFT code's calculation of the field gradients.", "Co1: Vzz = −4.10 towards a neighbouring La and η = 0.51, so ⁵⁹Co has C_Q = 41.6 MHz and its highest NQR line at 8.67 MHz.", "Co2: Vzz = −3.51 along c and η = 0.45, so ⁵⁹Co has C_Q = 35.6 MHz and its highest NQR line at 7.47 MHz.", "Co3: Vzz = +3.14 towards a neighbouring La and η = 0.67, so ⁵⁹Co has C_Q = 31.9 MHz and its highest NQR line at 6.52 MHz.", "Of these sites Co1 counts, since its gradient is the largest.", "Vzz at other sites: La1 +23.0, La2 +20.7, La3 +15.7, La4 +22.5, La5 +10.8, La6 −3.36 (with η = 0.91, so of unsure sign), La7 +3.61 (with η = 0.93, so of unsure sign), La8 +6.86, Ru −2.09.", "In our tests in r²SCAN, gradients of over 10²¹ V/m² differed between the two codes by 2.5% in the median, and by 14% or more at one site in ten.", "The number of sites follows from the structure, which the repeat holds, so it isn't checked."]}], "notes_on_the_results": {"notes": ["By Löwdin's projections, Co1's d orbitals hold 8.01 electrons, and dxy + dx²−y² − (dxz + dyz)/2 − dz² is −0.02, with z along the axis of Vzz; Co2's d orbitals hold 8.02 electrons, and dxy + dx²−y² − (dxz + dyz)/2 − dz² is 0.00, with z along the axis of Vzz; Co3's d orbitals hold 8.01 electrons, and dxy + dx²−y² − (dxz + dyz)/2 − dz² is +0.09, with z along the axis of Vzz. These counts move charge from anions to cations, so they compare only between sites with like neighbours, and to about 0.03 electron. A positive imbalance makes Vzz more positive, but uneven p orbitals, which aren't counted, often outweigh it.", "At La1, La2, La3, La4, La5, La6, La7, La8 and Ru, a coarser mesh of k-points may change the gradient by up to a quarter, or by 0.04 × 10²¹ V/m² where it is small.", "Where the asymmetry is near 1, Vzz's sign and axis say little."]}, "run_times": {"this_property": ["Our DFT code, r²SCAN single point with electric field gradients, 2 runs (12 atoms): 55 s (225 k-points) and 2.1 min (525 k-points) on 16 vCPUs (Intel Xeon).", "Our DFT code, r²SCAN single point (12 atoms, 225 k-points): 65 s on 16 vCPUs (Intel Xeon).", "Together these used 65 vCPU-minutes."]}}